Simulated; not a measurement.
{"formula": "NaAlI4", "space_group": "Pnma", "property": "large polarons", "method": {"name": "r²SCAN+rVV10, by Fröhlich's model and Feynman's solution of it, from the band masses, the Born charges and the vibrations at Γ, with the response to a field in r²SCAN", "program": "dft", "known_error": "In our tests on six simple semiconductors and halides, the electrons' coupling lay within 20% of the value that follows from measurements in five (listed by Devreese, arXiv:cond-mat/0004497) and was half of it in CuCl (whose measured phonon we took from memory), and holes, edges of d or f bands and compounds of Pb, Bi or Po weren't tested."}, "notes": ["Spin–orbit coupling is left out. Where an edge is made of the levels of I, other than s levels, it can change that carrier's mass severalfold, and the other values change with the mass.", "Masses are in electron masses, at the polar phonons' energy from each band edge, and α is the Fröhlich coupling. The model leaves out short-range forces, which can trap a carrier whatever its α.", "Here k is in the reciprocal vectors of the cell that is given.", "The remaining notes are on the crystal's structure and ground state.", "The gap of a halide in r²SCAN+rVV10 is typically 25 to 35% too narrow, by our tests.", "With spin–orbit coupling a gap in r²SCAN+rVV10 is usually too narrow, so it needn't be nearer the real one than the gap without."], "caution": "Some of these results are doubtful; see the notes after them.", "values": {"electron_frohlich_coupling": null, "electron_polaron_binding_meV": null, "electron_polaron_mass_m_e": null, "hole_frohlich_coupling": null, "hole_polaron_binding_meV": null, "hole_polaron_mass_m_e": null, "mean_longitudinal_polar_phonon_meV": null}, "structure": {"cell": {"a": 14.714, "b": 8.063, "c": 8.014}, "sites": [["Na", "4c", 0.1523, 0.25, 0.0532], ["Al", "4c", 0.3986, 0.25, 0.3026], ["I", "4c", 0.0367, 0.25, 0.3855], ["I", "4c", 0.4483, 0.25, 0.6075], ["I", "8d", 0.2023, 0.4987, 0.7399]], "relaxed_in": "r²SCAN+rVV10", "starting_structure": "a measured one from the Crystallography Open Database"}, "ground_state": {"method": "r²SCAN+rVV10", "program": "dft", "energy_above_hull_meV_per_atom": 0, "magnetic_order": "none"}, "notes_on_the_results": {"notes": ["A polar vibration is so soft that the coupling depends on small errors in the forces. The lowest polar one lies at 23 cm⁻¹, and its kinetic energy is 81% I and 19% Na. Adding (2.5 meV)² to the square of each vibration's energy changes the coupling by more than our limit of 8%.", "ε∞ is 3.39 and ε₀ is 6.49, and 1/ε∞ − 1/ε₀, as a mean over directions, is 0.135. The longitudinal polar modes that screen most lie between 3 and 45 meV. One mean stands for them only roughly. Of all this, only ε∞ counts as a value.", "Electrons, at a point near k = (0.33, 0, 0.27): the conductivity mass is 0.81, and α uses ⟨√m⟩² = 1.1, over 2 bands. Summed over the polar modes, α is 4.52, and with a mean phonon of 14 meV the length √(ħ/2mω) is 16.0 Å. The polaron is bound by 67.9 meV, and its mass is 7.5. With the band's anisotropy, the coupling is taken to add to the polaron's mass as α = 6.44 would in a round band. The bands' mixing, which is left out, would make the polaron heavier. By direction and band, the masses run from about 0.40 to 6.9 or more, so one mass stands for them only roughly. The polaron's mass is unsure, since at so strong a coupling it rises steeply with any error in α, and the carrier may trap itself. None of these numbers for the electrons counts as a value, since they rest on that soft vibration.", "Holes, at Γ: the conductivity mass is 0.19, and α uses ⟨√m⟩² = 1.8. Summed over the polar modes, α is 6.39, and with a mean phonon of 13 meV the length √(ħ/2mω) is 12.7 Å. The polaron is bound by 96.2 meV, and its mass is 1.4. By direction and band, the masses run from about 0.74 to 3.9 or more, so one mass stands for them only roughly. The polaron's binding and mass are unsure, since so strongly coupled a carrier may well trap itself and hop, which a large polaron's model doesn't describe. None of these numbers for the holes counts as a value, since they rest on that soft vibration, and since in some directions their band turns back short of the energy at which its mass is fitted, which can make the conductivity mass several times too light.", "The lowest vibration at Γ, at 16 cm⁻¹, is too near zero to tell whether the crystal would distort.", "The remaining notes are on the crystal's structure and ground state.", "The ground state's band edges weren't searched for again with spin–orbit coupling, so its gap with that may be too wide."]}, "run_times": {"this_property": ["r²SCAN+rVV10 finite-difference Γ-point phonons with their ground state (24 atoms, 18 k-points): 5.4 min on 16 vCPUs (Intel Xeon).", "r²SCAN DFPT permittivity and Born charges with their ground state (24 atoms, 18 k-points, further k-points of its own for the field's response): 65 s on 16 vCPUs (AMD EPYC).", "r²SCAN+rVV10 single point with band energies, 2 runs (24 atoms, 18 k-points): 62 s (bands at 56 k-points) and 3.0 min (bands at 197 k-points) on 16 vCPUs (Intel Xeon).", "r²SCAN+rVV10 single point with band energies (24 atoms, 18 k-points, bands at 1 k-point): 40 s on 4 vCPUs (Intel Xeon).", "Together these used 2.8 vCPU-hours."]}}